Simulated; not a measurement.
{"material": "amorphous SiO₂/largely crystalline HfO₂ with an oxide layer of 75% Ga and 25% C", "family": "dipole layers between amorphous silica and largely crystalline hafnia", "design": {"dopant": "C", "codopant": "Ga", "share": 75}, "added_cations_1e14_per_cm2": {"C": 1.81, "Ga": 5.44}, "method": "Learned potentials made this structure. NEP89 quenched the two films, and PET-MAD relaxed them, and then, with every mass set to 25 u, melted the middle of the stack at 5000 K, held it at 3200 K for 4.5 ps, cooled it to 1400 K in 9 ps and then to 100 K, and relaxed it. r²SCAN at 500 eV (PAW, Γ point, dipole correction) then relaxed it for up to 12 steps, towards 0.12 eV/Å. Atoms tagged 0 stayed where the potentials put them, and those tagged 2 moved as one body. The undoped stacks' and crystalline oxides' values were calculated beforehand in the DFT code, with the same PAW files. A threshold shift is the vacuum step of a blank, which is the same stack with a layer of HfO₂, less this stack's. In trials with C alone, no chain of bonds joined the silica to the hafnia in 12 of 16 cells. The shift of such a cell is that of two separate faces with the oxide between them, and not of a bonded gate stack. About half of the carbon was free CO₂.", "check_against_measurements": "This method missed its check: for six elements, differences between mean shifts were 0.32 V off, where 0.25 was allowed and predicting no change gives 0.44. That supports a large change's direction, and not its size. The other quantities are unchecked. No measured shift was compared for C. No measured shift was compared for Ga.", "limits": "There is no silicon channel, gate metal or fixed charge, and the layer was put at the interface by hand. The potentials have no explicit long-range electrostatics. PET-MAD's energies favour large dipoles more than r²SCAN's do, so it probably exaggerates differences between layers. The slab's free faces can set its gap. The melt's height is fixed by an assumed volume for each oxide, which the added thickness mostly repeats.", "note": "This is one small glass. Its step scatters from glass to glass by 0.6 to 1.2 V, depending on the layer, so only the mean of many is a prediction. A state's shares are as the DFT code divides it among the atoms, and another division would give other shares.", "zero_of_the_shifts": "The blank only adds HfO₂ to HfO₂, which should shift nothing, yet its vacuum step lies 0.26 ± 0.05 V from that of the stack with no layer, for an unknown cause. So the zero of these shifts is unsure by about that much, and those from the blank were mostly more negative than the measured ones.", "threshold_shift_of_all_cells_V": {"mean": 0.051, "standard_error": 0.082, "cells": 126, "mean_from_the_stack_with_no_layer": 0.314}, "r2SCAN": {"vacuum_step_hafnia_less_silica_eV": -0.89, "slab_gap_eV": 4.23, "highest_filled_state_shares": {"O": 0.95, "Si": 0.0, "Hf": 0.04, "Ga": 0.01, "C": 0.0}, "lowest_empty_state_shares": {"O": 0.59, "Si": 0.06, "Hf": 0.09, "Ga": 0.25, "C": 0.01}, "threshold_shift_V": -0.4, "largest_force_left_eV_per_angstrom": 0.337, "dopants": {"C": {"effective_coordination_number": 2.31, "oxygen_bond_angstrom": 1.214, "share_of_its_oxygens_on_Si": 0.0, "share_of_its_oxygens_on_Hf": 0.4}, "Ga": {"effective_coordination_number": 4.27, "oxygen_bond_angstrom": 1.886, "share_of_its_oxygens_on_Si": 0.17, "share_of_its_oxygens_on_Hf": 0.83}}, "Si_O_Si_bridges": 46, "oxygens_on_one_Si": 4, "O_O_bonds": 0}, "structure_from_the_learned_potentials": {"cell_angstrom": [10.5, 10.5, 29.0], "elements": "O Si O Si O O O Si Si Si Si O O O O O O O Si O O O O O O O O Si Si O O O Si Si Si Si O O O O O Si O Si Si O O Si O O O Si Si Si O O Si O O O O O O O O O O Si Si O O Si O O O Hf Hf O O O O Hf Hf O O Hf O O O Hf Hf O Hf O O O O O O Hf Hf Hf O Hf Hf O O O O O O O O O Hf Hf Hf O O O O Hf Hf O O O Hf O O Hf O Hf Hf O Hf O O O O Hf O O O O Ga Ga O Ga O O O O O O Ga O C O O Ga O O Ga O C", "tags": "000111001000100001110011001000101100001100001110000111111100111110111110122111221122221221111121112222111211111111122221222222111121212122122222111111111111111111111", "positions_angstrom": [[5.39, 8.342, 5.791], [2.246, 3.444, 5.875], [2.34, 6.485, 7.859], [2.266, 9.043, 11.502], [10.088, 5.014, 11.491], [5.978, 9.783, 12.461], [1.194, 2.421, 5.158], [0.856, 8.887, 6.374], [7.42, 3.862, 9.9], [4.861, 2.137, 6.49], [2.404, 6.354, 6.23], [0.125, 1.775, 7.483], [9.751, 8.885, 10.062], [1.341, 10.381, 5.936], [5.27, 7.155, 8.107], [6.27, 3.005, 6.502], [5.158, 4.375, 8.35], [3.821, 3.064, 10.425], [1.019, 1.252, 11.149], [5.89, 7.243, 12.147], [3.773, 2.955, 5.583], [7.704, 4.504, 8.386], [8.64, 9.107, 12.502], [4.502, 5.082, 11.976], [3.962, 6.274, 5.862], [1.108, 8.76, 7.971], [2.356, 8.246, 10.087], [6.443, 4.4, 7.354], [5.823, 9.786, 6.405], [7.312, 9.922, 5.816], [7.653, 10.431, 10.497], [1.628, 7.661, 5.635], [6.008, 5.659, 12.04], [9.628, 3.514, 11.903], [0.986, 2.712, 8.463], [5.941, 8.342, 8.962], [6.418, 5.698, 6.362], [5.719, 9.681, 8.034], [2.232, 0.192, 11.488], [0.845, 8.578, 12.19], [4.353, 1.982, 8.041], [0.433, 1.247, 5.979], [5.031, 0.62, 5.932], [8.786, 10.09, 6.369], [9.991, 9.266, 11.626], [5.064, 8.685, 10.247], [3.571, 8.651, 12.392], [1.553, 7.498, 8.873], [9.752, 8.802, 6.106], [9.444, 0.815, 5.517], [1.853, 4.984, 5.54], [3.304, 4.055, 11.619], [0.606, 5.06, 10.222], [5.106, 8.586, 11.846], [10.211, 0.371, 11.5], [2.941, 3.264, 12.974], [7.494, 10.255, 12.135], [6.315, 2.667, 9.788], [0.121, 3.906, 9.11], [8.699, 10.322, 7.984], [7.523, 8.17, 9.141], [6.847, 5.12, 10.763], [8.905, 3.418, 13.356], [0.465, 6.51, 9.543], [1.426, 1.717, 9.657], [2.088, 3.343, 7.474], [2.093, 4.854, 10.859], [8.422, 9.518, 9.371], [4.841, 3.003, 9.192], [8.598, 3.106, 10.71], [7.676, 1.03, 13.078], [5.295, 6.881, 6.505], [3.713, 0.402, 20.181], [7.819, 0.518, 23.838], [7.491, 9.268, 22.025], [4.808, 5.91, 19.728], [7.636, 0.477, 18.473], [0.887, 7.345, 20.156], [10.26, 0.522, 23.787], [4.962, 9.274, 21.829], [5.966, 2.36, 17.996], [1.986, 3.92, 17.994], [1.128, 4.017, 22.314], [2.568, 4.016, 23.84], [5.009, 7.522, 23.787], [8.965, 5.768, 23.414], [8.522, 5.669, 18.21], [7.819, 4.017, 23.842], [2.242, 2.267, 22.026], [9.953, 2.306, 19.758], [3.532, 9.731, 16.09], [10.483, 7.909, 16.29], [7.36, 4.059, 18.682], [6.21, 0.664, 20.054], [2.569, 0.516, 23.84], [8.74, 4.038, 20.132], [1.464, 9.236, 18.663], [4.039, 1.255, 15.288], [7.491, 2.269, 22.027], [3.713, 5.767, 23.415], [3.714, 9.266, 23.414], [6.378, 4.019, 22.315], [9.428, 6.342, 14.947], [10.027, 5.763, 19.646], [10.208, 9.329, 19.675], [2.241, 9.268, 22.025], [6.119, 5.834, 18.251], [6.153, 7.478, 20.246], [0.798, 5.701, 18.015], [0.817, 3.972, 20.032], [0.72, 2.127, 18.047], [5.843, 3.97, 20.119], [8.499, 2.369, 18.249], [0.89, 0.674, 20.196], [5.762, 1.904, 16.084], [1.128, 0.518, 22.314], [8.965, 2.268, 23.415], [10.26, 4.023, 23.784], [10.214, 2.275, 21.83], [8.978, 7.713, 19.545], [7.82, 7.517, 23.839], [1.129, 7.518, 22.312], [8.964, 9.267, 23.414], [2.569, 7.516, 23.838], [10.213, 9.277, 21.828], [10.212, 5.776, 21.828], [5.009, 9.35, 19.666], [1.916, 0.288, 16.657], [8.863, 0.468, 20.076], [2.127, 7.306, 18.304], [2.241, 5.766, 22.025], [2.352, 0.661, 18.726], [6.378, 7.518, 22.314], [3.764, 7.738, 19.462], [6.378, 0.517, 22.313], [5.283, 3.511, 14.92], [7.491, 5.767, 22.028], [10.26, 7.523, 23.785], [3.294, 2.57, 18.863], [3.714, 2.267, 23.416], [4.964, 2.273, 21.831], [5.009, 4.022, 23.787], [5.01, 0.519, 23.786], [4.962, 5.776, 21.83], [8.832, 1.744, 14.266], [3.42, 3.029, 14.703], [0.502, 2.613, 11.908], [7.375, 7.293, 18.694], [2.866, 7.955, 16.581], [3.224, 5.403, 18.656], [7.602, 8.662, 15.666], [4.181, 10.194, 17.866], [10.254, 1.098, 15.03], [6.95, 0.222, 16.318], [0.123, 0.733, 16.711], [2.508, 3.684, 16.136], [9.945, 7.133, 15.617], [6.725, 9.091, 18.441], [6.841, 5.365, 13.374], [4.837, 2.093, 19.864], [5.456, 9.28, 15.475], [9.51, 10.227, 17.811], [7.045, 3.893, 14.224], [7.605, 2.66, 15.425], [6.7, 9.444, 15.79]]}, "structure_after_r2SCAN": {"cell_angstrom": [10.5, 10.5, 29.0], "elements": "O Si O Si O O O Si Si Si Si O O O O O O O Si O O O O O O O O Si Si O O O Si Si Si Si O O O O O Si O Si Si O O Si O O O Si Si Si O O Si O O O O O O O O O O Si Si O O Si O O O Hf Hf O O O O Hf Hf O O Hf O O O Hf Hf O Hf O O O O O O Hf Hf Hf O Hf Hf O O O O O O O O O Hf Hf Hf O O O O Hf Hf O O O Hf O O Hf O Hf Hf O Hf O O O O Hf O O O O Ga Ga O Ga O O O O O O Ga O C O O Ga O O Ga O C", "tags": "000111001000100001110011001000101100001100001110000111111100111110111110122111221122221221111121112222111211111111122221222222111121212122122222111111111111111111111", "positions_angstrom": [[5.39, 8.342, 5.791], [2.246, 3.444, 5.875], [2.34, 6.485, 7.859], [2.323, 9.001, 11.504], [10.028, 4.959, 11.464], [6.019, 9.699, 12.369], [1.194, 2.421, 5.158], [0.856, 8.887, 6.374], [7.426, 3.813, 9.882], [4.861, 2.137, 6.49], [2.404, 6.354, 6.23], [0.125, 1.775, 7.483], [9.786, 8.888, 10.056], [1.341, 10.381, 5.936], [5.27, 7.155, 8.107], [6.27, 3.005, 6.502], [5.158, 4.375, 8.35], [3.764, 3.094, 10.275], [1.108, 1.229, 11.146], [5.919, 7.101, 12.176], [3.773, 2.955, 5.583], [7.704, 4.504, 8.386], [8.702, 9.063, 12.477], [4.457, 4.993, 11.99], [3.962, 6.274, 5.862], [1.108, 8.76, 7.971], [2.395, 8.219, 10.084], [6.443, 4.4, 7.354], [5.823, 9.786, 6.405], [7.312, 9.922, 5.816], [7.732, 10.475, 10.534], [1.628, 7.661, 5.635], [5.989, 5.496, 12.129], [9.637, 3.42, 11.79], [0.986, 2.712, 8.463], [5.941, 8.342, 8.962], [6.418, 5.698, 6.362], [5.719, 9.681, 8.034], [2.316, 0.142, 11.476], [0.903, 8.54, 12.189], [4.353, 1.982, 8.041], [0.433, 1.247, 5.979], [5.031, 0.62, 5.932], [8.786, 10.09, 6.369], [10.061, 9.248, 11.62], [5.052, 8.586, 10.258], [3.62, 8.544, 12.44], [1.553, 7.498, 8.873], [9.752, 8.802, 6.106], [9.444, 0.815, 5.517], [1.853, 4.984, 5.54], [3.297, 3.954, 11.556], [0.6, 5.047, 10.238], [5.163, 8.449, 11.843], [10.295, 0.347, 11.502], [3.024, 2.866, 12.69], [7.537, 10.176, 12.139], [6.312, 2.628, 9.763], [0.121, 3.906, 9.11], [8.699, 10.322, 7.984], [7.52, 8.208, 9.184], [6.865, 4.99, 10.852], [8.854, 3.141, 13.189], [0.484, 6.509, 9.575], [1.452, 1.69, 9.636], [2.088, 3.343, 7.474], [2.056, 4.824, 10.927], [8.454, 9.537, 9.384], [4.857, 2.998, 9.157], [8.636, 3.006, 10.585], [7.631, 0.816, 13.299], [5.295, 6.881, 6.505], [4.213, -0.712, 19.371], [8.335, -0.612, 23.019], [8.007, 8.138, 21.205], [5.356, 4.769, 18.891], [8.09, -0.63, 17.691], [1.379, 6.252, 19.352], [10.776, -0.607, 22.968], [5.478, 8.145, 21.009], [6.4, 1.002, 17.152], [2.436, 2.849, 17.404], [1.645, 2.888, 21.494], [3.084, 2.887, 23.02], [5.525, 6.393, 22.967], [9.481, 4.638, 22.594], [8.982, 4.639, 17.372], [8.335, 2.888, 23.023], [2.758, 1.138, 21.206], [10.404, 1.177, 18.975], [3.881, 8.653, 15.273], [10.979, 6.908, 15.665], [7.863, 2.941, 17.662], [6.713, -0.482, 19.285], [3.085, -0.613, 23.02], [9.24, 2.936, 19.175], [1.975, 8.133, 17.868], [4.381, 0.37, 14.632], [8.007, 1.14, 21.207], [4.23, 4.638, 22.595], [4.23, 8.137, 22.594], [6.895, 2.89, 21.495], [9.836, 5.248, 14.519], [10.47, 4.697, 18.842], [10.71, 8.227, 18.864], [2.757, 8.138, 21.206], [6.57, 4.735, 17.334], [6.68, 6.331, 19.415], [1.258, 4.634, 17.269], [1.305, 2.866, 19.287], [1.212, 1.022, 17.336], [6.373, 2.828, 19.197], [9.001, 1.191, 17.426], [1.395, -0.462, 19.404], [6.226, 0.765, 15.174], [1.644, -0.612, 21.495], [9.481, 1.139, 22.596], [10.776, 2.894, 22.964], [10.73, 1.145, 21.01], [9.456, 6.63, 18.74], [8.336, 6.388, 23.02], [1.645, 6.388, 21.492], [9.48, 8.138, 22.595], [3.085, 6.387, 23.018], [10.729, 8.148, 21.008], [10.728, 4.647, 21.009], [5.473, 8.227, 18.847], [2.27, -0.811, 15.8], [9.358, -0.652, 19.287], [2.635, 6.208, 17.526], [2.757, 4.637, 21.206], [2.838, -0.442, 17.935], [6.894, 6.388, 21.494], [4.277, 6.611, 18.663], [6.894, -0.612, 21.494], [5.616, 2.56, 14.317], [8.008, 4.638, 21.208], [10.776, 6.393, 22.965], [3.788, 1.474, 18.12], [4.23, 1.137, 22.596], [5.48, 1.144, 21.012], [5.525, 2.892, 22.967], [5.526, -0.61, 22.966], [5.478, 4.647, 21.01], [9.123, 1.574, 14.214], [3.767, 2.154, 14.178], [0.535, 2.594, 11.854], [7.854, 6.201, 17.835], [3.327, 6.853, 15.754], [3.709, 4.323, 17.915], [7.929, 7.512, 14.986], [4.552, 9.031, 17.062], [10.529, 0.607, 14.503], [7.622, -0.817, 15.537], [0.527, -0.224, 15.99], [2.77, 2.686, 15.534], [10.394, 6.077, 15.099], [7.174, 7.986, 17.621], [6.721, 5.107, 13.489], [5.368, 0.962, 19.017], [5.912, 8.51, 14.766], [10.003, 9.125, 17.021], [7.144, 3.554, 14.143], [7.904, 2.431, 15.436], [7.185, 8.447, 15.084]]}, "run_times": ["melt and quench of 2 cells with the learned potential PET-MAD, 64 runs (165 atoms): 2,053 to 5,381 s each on 4 vCPUs (AMD EPYC, Intel Xeon).", "r²SCAN relaxation, 126 runs (165 atoms): 139 to 1,157 s each on 16 vCPUs (AMD EPYC, Intel Xeon).", "HSE06 single point, 4 runs (165 atoms): 400 to 751 s each on 16 vCPUs (AMD EPYC, Intel Xeon)."]}